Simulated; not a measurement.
{"formula": "GaAl3O6", "space_group": "R-3", "property": "Raman spectrum", "method": {"name": "harmonic modes at Γ, from force constants, Born charges and Raman tensors by perturbation theory in r²SCAN, with Placzek's formula for a powder's areas at 532 nm and 300 K, off resonance", "program": "The DFT code, with our own scripts for the modes, their symmetries and their areas", "known_error": "In our tests on 40 insulators, half of 110 measured Raman lines were met within 1.4%, and nine in ten within 7%; the line of largest area was the one that is measured strongest in 8 of 10 crystals (whose spectra we took from memory), and no efficiency was set against a measured one."}, "notes": ["Strongest means of largest area. Widths aren't calculated, and a narrow line may stand taller.", "The remaining notes are on the crystal's structure and ground state.", "The gap in r²SCAN is typically 20 to 30% too narrow, by our tests."], "caution": "Some of these results are doubtful; see the notes after them.", "values": {"lines_allowed_by_symmetry": 20, "strongest_line_cm-1": 743, "strongest_line_percent_of_area": 21, "strongest_line_efficiency_1e-9_per_cm_per_sr": 6.5, "total_efficiency_1e-9_per_cm_per_sr": 30, "lines": [{"frequency_cm-1": 177, "symmetry": "Eg", "area_percent_of_strongest": 8, "kinetic_energy_and_motion": "Ga 66%, O 19%, Al 15%"}, {"frequency_cm-1": 219, "symmetry": "Ag", "area_percent_of_strongest": 30, "kinetic_energy_and_motion": "Ga 82%, Al 16%"}, {"frequency_cm-1": 319, "symmetry": "Ag", "area_percent_of_strongest": 1, "kinetic_energy_and_motion": "Al 83%, O 16%"}, {"frequency_cm-1": 346, "symmetry": "Eg", "area_percent_of_strongest": 2, "kinetic_energy_and_motion": "O 45%, Al 30%, Ga 25%"}, {"frequency_cm-1": 351, "symmetry": "Ag", "area_percent_of_strongest": 1, "kinetic_energy_and_motion": "Al 83%"}, {"frequency_cm-1": 364, "symmetry": "Eg", "area_percent_of_strongest": 2, "kinetic_energy_and_motion": "O 96%"}, {"frequency_cm-1": 401, "symmetry": "Ag", "area_percent_of_strongest": 43, "kinetic_energy_and_motion": "Al 79%, O 21%"}, {"frequency_cm-1": 405, "symmetry": "Eg", "area_percent_of_strongest": 9, "kinetic_energy_and_motion": "O 76%, Al 24%"}, {"frequency_cm-1": 431, "symmetry": "Eg", "area_percent_of_strongest": 2, "kinetic_energy_and_motion": "O 58%, Al 41%"}, {"frequency_cm-1": 486, "symmetry": "Eg", "area_percent_of_strongest": 8, "kinetic_energy_and_motion": "Al 50%, O 48%"}, {"frequency_cm-1": 511, "symmetry": "Ag", "area_percent_of_strongest": 38, "kinetic_energy_and_motion": "O 84%"}, {"frequency_cm-1": 517, "symmetry": "Eg", "area_percent_of_strongest": 16, "kinetic_energy_and_motion": "Al 60%, O 40%; stretches Al–O"}, {"frequency_cm-1": 523, "symmetry": "Ag", "area_percent_of_strongest": 9, "kinetic_energy_and_motion": "O 98%"}, {"frequency_cm-1": 546, "symmetry": "Eg", "area_percent_of_strongest": 9, "kinetic_energy_and_motion": "Al 69%, O 28%"}, {"frequency_cm-1": 618, "symmetry": "Ag", "area_percent_of_strongest": 52, "kinetic_energy_and_motion": "O 98%"}, {"frequency_cm-1": 656, "symmetry": "Ag", "area_percent_of_strongest": 87, "kinetic_energy_and_motion": "O 97%; stretches Al–O"}, {"frequency_cm-1": 687, "symmetry": "Eg", "area_percent_of_strongest": 1, "kinetic_energy_and_motion": "O 95%; stretches Al–O"}, {"frequency_cm-1": 735, "symmetry": "Eg", "area_percent_of_strongest": 37, "kinetic_energy_and_motion": "O 97%; stretches Al–O"}, {"frequency_cm-1": 743, "symmetry": "Ag", "area_percent_of_strongest": 100, "kinetic_energy_and_motion": "O 99%; stretches Al–O"}, {"frequency_cm-1": 782, "symmetry": "Ag", "area_percent_of_strongest": 11, "kinetic_energy_and_motion": "O 78%, Al 18%; stretches Al–O"}], "optical_modes_by_where_symmetry_allows_them": {"Raman": "10Ag + 10Eg", "infrared": "9Au + 9Eu"}, "mean_electronic_permittivity": 3.28}, "structure": {"cell": {"a": 4.816, "c": 26.233}, "sites": [["Ga", "6c", 0, 0, 0.0722], ["Al", "6c", 0, 0, 0.1751], ["Al", "6c", 0, 0, 0.3246], ["Al", "6c", 0, 0, 0.4272], ["O", "18f", 0.0011, 0.3114, 0.1259], ["O", "18f", 0.0115, 0.7051, 0.3746]], "relaxed_in": "r²SCAN", "starting_structure": "an ordered model of a disordered alloy, made by putting other elements into a structure from the Materials Project or the Crystallography Open Database and relaxing it with the learned potential PET-OMat"}, "ground_state": {"method": "r²SCAN", "program": "dft", "energy_above_hull_meV_per_atom": 13, "magnetic_order": "none"}, "notes_on_the_results": {"notes": ["The line at 656 cm⁻¹ is 87% as strong as the strongest, so a small error could make them change places.", "A separate calculation of its harmonic spectrum, by frozen waves, found no imaginary mode at its own wavevectors."]}, "run_times": {"this_property": ["r²SCAN DFPT Γ-point phonons, permittivity and Born charges with their ground state (20 atoms, 50 k-points, 50-point k-mesh for the density and further k-points of its own for the field's response): 23 s on 16 vCPUs (AMD EPYC).", "r²SCAN DFPT Raman tensors and χ⁽²⁾ with their ground state (20 atoms, 4×4×4 k-mesh, 4×4×4 k-mesh for the density and further k-points of its own for the field's response): 22 s on 16 vCPUs (AMD EPYC).", "Together these used 12 vCPU-minutes."]}}